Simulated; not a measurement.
{"formula": "CaPtGe2", "space_group": "Cmcm", "property": "relaxed structure and formation energy", "method": {"name": "r²SCAN", "program": "dft", "known_error": "On alloys and other crystals with few anions or none in our tests, it missed measured formation enthalpies by 0.05 eV per atom and volumes by 1.5% on average. Its competing phases and elements may have used one too. Put on one zero, their energies agreed within 0.13 meV per atom in nine of ten, but about one magnetic run in fifty ended in another state."}, "notes": ["A learned potential took the relaxation's first steps, and DFT finished it. No distortion of lower symmetry was looked for, except any that an order of spins or orbitals brings, so the crystal may be unstable against one.", "The values with spin–orbit coupling rest on a further run, with no atom moved. All the others leave it out.", "The hull is built from a list of measured and predicted phases of these elements, in the same method. Most of those were relaxed by a learned potential and then loosely by DFT, which in a few left the potential's cell as it was.", "In our tests the cohesive energies of 22 transition metals missed by 0.4 eV per atom on average, and a compound carries its elements' errors in proportion.", "The states at the Fermi level are averaged over about 0.1 eV.", "A label such as Ca1 counts that element's sites, in the structure's order.", "The formation energy is relative to fcc Ca, fcc Pt and diamond Ge."], "structure": {"cell": {"a": 4.446, "b": 15.975, "c": 8.866}, "sites": [["Ca", "4a", 0, 0, 0], ["Ca", "4c", 0, 0.2012, 0.25], ["Pt", "8f", 0, 0.3511, 0.4993], ["Ge", "4c", 0, 0.4211, 0.25], ["Ge", "4c", 0, 0.5738, 0.25], ["Ge", "8f", 0, 0.1967, 0.6017]], "relaxed_in": "r²SCAN", "before_relaxation": {"source": "a calculated one from the Open Quantum Materials Database", "space_group": "Cmcm", "cell": {"a": 4.467, "b": 16.056, "c": 8.944}, "sites": [["Ca", "4a", 0, 0, 0], ["Ca", "4c", 0, 0.2009, 0.25], ["Pt", "8f", 0, 0.3512, 0.5009], ["Ge", "4c", 0, 0.4194, 0.25], ["Ge", "4c", 0, 0.5732, 0.25], ["Ge", "8f", 0, 0.1963, 0.6022]]}}, "values": {"formation_energy_eV_per_atom": -0.789, "energy_above_hull_meV_per_atom": 0, "cohesive_energy_eV_per_atom": 4.67, "band_gap_eV": 0.0, "states_at_fermi_level_per_eV_per_atom": 0.3, "unenhanced_sommerfeld_coefficient_mJ_per_K2_per_mol_of_atoms": 0.7, "density_g_per_cm3": 8.02, "volume_Å3_per_atom": 19.68, "magnetic_order": "none", "formation_energy_with_spin_orbit_eV_per_atom": -0.781, "band_gap_with_spin_orbit_eV": 0.0, "states_at_fermi_level_with_spin_orbit_per_eV_per_atom": 0.3, "dimensions_of_bonding": 3, "is_polar": false, "nearest_neighbours_Å": {"Ge–Ge": 2.44, "Pt–Ge": 2.48, "Ca–Ge": 3.01, "Ca–Pt": 3.25}, "neighbours": {"Ca1": "4 Pt at 3.26 Å, 10 Ge (2 at 3.27, 4 at 3.35 and 4 at 3.38 Å) and 2 Ca at 3.90 Å", "Ca2": "8 Ge (2 at 3.01, 4 at 3.05 and 2 at 3.12 Å), 6 Pt (4 at 3.25 and 2 at 3.26 Å) and 2 Ca at 3.90 Å [1 more Ge at 3.51 Å]", "Pt": "5 Ge at 2.48 to 2.63 Å and 5 Ca (2 at 3.25 and 3 at 3.26 Å)", "Ge1": "1 Ge at 2.44 Å, 2 Pt at 2.48 Å and 4 Ca at 3.38 Å [4 more Ge at 3.20 Å]", "Ge2": "1 Ge at 2.44 Å, 2 Pt at 2.53 Å and 6 Ca (2 at 3.01 and 4 at 3.35 Å)", "Ge3": "3 Pt (2 at 2.52 and 1 at 2.63 Å), 1 Ge at 2.63 Å and 4 Ca (2 at 3.05, 1 at 3.12 and 1 at 3.27 Å) [2 more Ge at 3.20 Å]"}, "shortest_distances_of_other_pairs_Å": {"Pt–Pt": 3.92}, "lowest_mixture_of_other_formulas": [{"formula": "Ca2Pt3Ge5", "space_group": "Ibam", "share_of_atoms": 0.625, "formation_energy_eV_per_atom": -0.736, "structure_is_from": "OQMD"}, {"formula": "Ca2PtGe3", "space_group": "P6/mmm", "share_of_atoms": 0.375, "formation_energy_eV_per_atom": -0.817, "structure_is_from": "OQMD"}], "energy_above_that_mixture_meV_per_atom": -23}, "notes_on_the_results": {"notes": ["Another structure of this formula, one from the Materials Project in space group Immm, lies 2 meV per atom above the crystal, which counts as a tie, and has nearly the same volume.", "No moments survive from a start with parallel spins.", "Its electrons could fill whole bands, but these overlap the next by at least 1.90 eV."]}, "run_times": {"relaxation_and_ground_state": ["r²SCAN single point, 3 runs (16 atoms): from 15 s (45 k-points, spin-polarised) to 32 s (288 k-points) on 4 vCPUs (Intel Xeon), summing to 65 s.", "r²SCAN single point (16 atoms, 120 k-points, spin-polarised, light settings): 3 s on one H100 GPU.", "r²SCAN relaxation (16 atoms, 144 k-points, 6 steps): 52 s on 4 vCPUs (Intel Xeon 6975P-C).", "r²SCAN single point with band energies (16 atoms, 160 k-points, bands at 166 k-points): 78 s on 4 vCPUs (Intel Xeon 6975P-C).", "r²SCAN single point with density of states (16 atoms, 80 k-points, 640-point k-mesh for the density of states): 34 s on 4 vCPUs (AMD EPYC 9R45).", "r²SCAN+SOC single point with density of states (16 atoms, 80 k-points, 640-point k-mesh for the density of states): 5 s on one H100 GPU.", "Together these used 15 vCPU-minutes and 8 s of an H100."]}}